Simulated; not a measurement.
{"series": "Monolayers of SnS's type, with X and S above, Pb and S below", "what_changes": "the element X", "about": "These values are gathered from the members' own records, and the series may have further members that aren't given here. A pair of members is compared in the methods that have both. The methods disagree on it if two put it in opposite orders, each by more than any stated margin, and it's otherwise too close to tell if one is within that margin. Signs are counted likewise. A percentage is null where the mean size is within the margin. Agreement between methods doesn't show that they're right.", "quantities": [{"quantity": "the size of the polarisation along x, in pC/m", "methods_and_checks": ["Plane-wave PAW DFT in VASP, for free-standing layers with static nuclei, each in its method's own structure. Any values in HSE06 or the RPA are instead single points on the r²SCAN+rVV10 structures. Each layer's type of structure is assumed, and it may never have been made in that form. The layer has two puckered planes, in a rectangular cell of 4 atoms. Its polar shift is the metals' along x (armchair), against the chalcogens that they face across the layer. The barrier is the top of the path over the polar form, with that form's lattice held. A free lattice could instead turn its polar axis by way of the form with the shift along the diagonal, which lies far lower. Polarisations, energies and gaps weren't checked against measurements. r²SCAN+rVV10's polar displacements are 21% off those measured in bulk crystals."], "members": [{"member": "PbGeS₂ (Ge and S above, Pb and S below)", "note": "In r²SCAN+rVV10 another form lies lower.", "r²SCAN+rVV10": 334.0, "r²SCAN": 356.0, "PBEsol": 262.0, "LDA": 259.0, "HSE06": 331.0}, {"member": "PbS", "r²SCAN+rVV10": 0.0, "r²SCAN": 0.0, "PBEsol": 0.0, "LDA": 0.0}, {"member": "PbSnS₂ (Sn and S above, Pb and S below)", "note": "Its own record lists a doubt.", "r²SCAN+rVV10": 214.0, "r²SCAN": 249.0, "PBEsol": 108.0, "LDA": 94.0, "HSE06": 213.0}], "agreement": {"margin": 2.0, "all methods": {"on_each_member's_sign": {"agree": 2, "disagree": 0, "too_close_to_tell": 1}, "on_each_pair's_order": {"agree": 3, "disagree": 0}}, "r²SCAN against r²SCAN+rVV10": {"on_each_member's_sign": {"agree": 2, "disagree": 0, "too_close_to_tell": 1}, "on_each_pair's_order": {"agree": 3, "disagree": 0}, "mean_difference": 19.0, "mean_absolute_difference_as_percent_of_the_mean_size": 10.4, "mean_absolute_difference_in_changes_between_members_as_percent_of_their_mean_size": 10.5}, "PBEsol against r²SCAN+rVV10": {"on_each_member's_sign": {"agree": 2, "disagree": 0, "too_close_to_tell": 1}, "on_each_pair's_order": {"agree": 3, "disagree": 0}, "mean_difference": -59.3, "mean_absolute_difference_as_percent_of_the_mean_size": 32.5, "mean_absolute_difference_in_changes_between_members_as_percent_of_their_mean_size": 31.7}, "LDA against r²SCAN+rVV10": {"on_each_member's_sign": {"agree": 2, "disagree": 0, "too_close_to_tell": 1}, "on_each_pair's_order": {"agree": 3, "disagree": 0}, "mean_difference": -65.0, "mean_absolute_difference_as_percent_of_the_mean_size": 35.6, "mean_absolute_difference_in_changes_between_members_as_percent_of_their_mean_size": 35.9}, "HSE06 against r²SCAN+rVV10": {"on_each_member's_sign": {"agree": 2, "disagree": 0}, "on_each_pair's_order": {"agree": 1, "disagree": 0}, "mean_difference": -2.0, "mean_absolute_difference_as_percent_of_the_mean_size": 0.7, "mean_absolute_difference_in_changes_between_members_as_percent_of_their_mean_size": 1.7}}}, {"quantity": "the barrier to uniform reversal with the lattice held, in meV per cell", "methods_and_checks": ["Plane-wave PAW DFT in VASP, for free-standing layers with static nuclei, each in its method's own structure. Any values in HSE06 or the RPA are instead single points on the r²SCAN+rVV10 structures. Each layer's type of structure is assumed, and it may never have been made in that form. The layer has two puckered planes, in a rectangular cell of 4 atoms. Its polar shift is the metals' along x (armchair), against the chalcogens that they face across the layer. The barrier is the top of the path over the polar form, with that form's lattice held. A free lattice could instead turn its polar axis by way of the form with the shift along the diagonal, which lies far lower. Polarisations, energies and gaps weren't checked against measurements. r²SCAN+rVV10's polar displacements are 21% off those measured in bulk crystals."], "members": [{"member": "PbGeS₂ (Ge and S above, Pb and S below)", "note": "In r²SCAN+rVV10 another form lies lower.", "r²SCAN+rVV10": 208.98, "r²SCAN": 263.37, "PBEsol": 80.91, "LDA": 69.8, "HSE06": 207.79}, {"member": "PbSnS₂ (Sn and S above, Pb and S below)", "note": "Its own record lists a doubt.", "r²SCAN+rVV10": 23.63, "r²SCAN": 42.17, "LDA": 1.0, "HSE06": 23.64}], "agreement": {"margin": 0.5, "all methods": {"on_each_member's_sign": {"agree": 2, "disagree": 0}, "on_each_pair's_order": {"agree": 1, "disagree": 0}}, "r²SCAN against r²SCAN+rVV10": {"on_each_member's_sign": {"agree": 2, "disagree": 0}, "on_each_pair's_order": {"agree": 1, "disagree": 0}, "mean_difference": 36.5, "mean_absolute_difference_as_percent_of_the_mean_size": 31.4, "mean_absolute_difference_in_changes_between_members_as_percent_of_their_mean_size": 19.3}, "LDA against r²SCAN+rVV10": {"on_each_member's_sign": {"agree": 2, "disagree": 0}, "on_each_pair's_order": {"agree": 1, "disagree": 0}, "mean_difference": -80.9, "mean_absolute_difference_as_percent_of_the_mean_size": 69.6, "mean_absolute_difference_in_changes_between_members_as_percent_of_their_mean_size": 62.9}, "HSE06 against r²SCAN+rVV10": {"on_each_member's_sign": {"agree": 2, "disagree": 0}, "on_each_pair's_order": {"agree": 1, "disagree": 0}, "mean_difference": -0.59, "mean_absolute_difference_as_percent_of_the_mean_size": 0.5, "mean_absolute_difference_in_changes_between_members_as_percent_of_their_mean_size": 0.6}}}, {"quantity": "the energy with no polar shift over the polar form's, on that form's lattice, in meV per cell", "methods_and_checks": ["Plane-wave PAW DFT in VASP, for free-standing layers with static nuclei, each in its method's own structure. Any values in HSE06 or the RPA are instead single points on the r²SCAN+rVV10 structures. Each layer's type of structure is assumed, and it may never have been made in that form. The layer has two puckered planes, in a rectangular cell of 4 atoms. Its polar shift is the metals' along x (armchair), against the chalcogens that they face across the layer. The barrier is the top of the path over the polar form, with that form's lattice held. A free lattice could instead turn its polar axis by way of the form with the shift along the diagonal, which lies far lower. Polarisations, energies and gaps weren't checked against measurements. r²SCAN+rVV10's polar displacements are 21% off those measured in bulk crystals."], "members": [{"member": "PbGeS₂ (Ge and S above, Pb and S below)", "note": "In r²SCAN+rVV10 another form lies lower.", "r²SCAN+rVV10": 281.95, "r²SCAN": 344.02, "PBEsol": 128.53, "LDA": 111.28, "HSE06": 273.18}, {"member": "PbS", "r²SCAN+rVV10": 0.0, "r²SCAN": 0.0, "PBEsol": 0.0, "LDA": 0.0}, {"member": "PbSnS₂ (Sn and S above, Pb and S below)", "note": "Its own record lists a doubt.", "r²SCAN+rVV10": 36.0, "r²SCAN": 59.9, "PBEsol": 2.97, "LDA": 1.41, "HSE06": 35.42}], "agreement": {"margin": 0.5, "all methods": {"on_each_member's_sign": {"agree": 2, "disagree": 0, "too_close_to_tell": 1}, "on_each_pair's_order": {"agree": 3, "disagree": 0}}, "r²SCAN against r²SCAN+rVV10": {"on_each_member's_sign": {"agree": 2, "disagree": 0, "too_close_to_tell": 1}, "on_each_pair's_order": {"agree": 3, "disagree": 0}, "mean_difference": 28.7, "mean_absolute_difference_as_percent_of_the_mean_size": 27.0, "mean_absolute_difference_in_changes_between_members_as_percent_of_their_mean_size": 22.0}, "PBEsol against r²SCAN+rVV10": {"on_each_member's_sign": {"agree": 2, "disagree": 0, "too_close_to_tell": 1}, "on_each_pair's_order": {"agree": 3, "disagree": 0}, "mean_difference": -62.1, "mean_absolute_difference_as_percent_of_the_mean_size": 58.6, "mean_absolute_difference_in_changes_between_members_as_percent_of_their_mean_size": 54.4}, "LDA against r²SCAN+rVV10": {"on_each_member's_sign": {"agree": 2, "disagree": 0, "too_close_to_tell": 1}, "on_each_pair's_order": {"agree": 3, "disagree": 0}, "mean_difference": -68.4, "mean_absolute_difference_as_percent_of_the_mean_size": 64.6, "mean_absolute_difference_in_changes_between_members_as_percent_of_their_mean_size": 60.5}, "HSE06 against r²SCAN+rVV10": {"on_each_member's_sign": {"agree": 2, "disagree": 0}, "on_each_pair's_order": {"agree": 1, "disagree": 0}, "mean_difference": -4.67, "mean_absolute_difference_as_percent_of_the_mean_size": 2.9, "mean_absolute_difference_in_changes_between_members_as_percent_of_their_mean_size": 3.3}}}, {"quantity": "the polar shift along x, in Å", "methods_and_checks": ["Plane-wave PAW DFT in VASP, for free-standing layers with static nuclei, each in its method's own structure. Any values in HSE06 or the RPA are instead single points on the r²SCAN+rVV10 structures. Each layer's type of structure is assumed, and it may never have been made in that form. The layer has two puckered planes, in a rectangular cell of 4 atoms. Its polar shift is the metals' along x (armchair), against the chalcogens that they face across the layer. The barrier is the top of the path over the polar form, with that form's lattice held. A free lattice could instead turn its polar axis by way of the form with the shift along the diagonal, which lies far lower. Polarisations, energies and gaps weren't checked against measurements. r²SCAN+rVV10's polar displacements are 21% off those measured in bulk crystals."], "members": [{"member": "PbGeS₂ (Ge and S above, Pb and S below)", "note": "In r²SCAN+rVV10 another form lies lower.", "r²SCAN+rVV10": 0.423, "r²SCAN": 0.47, "PBEsol": 0.31, "LDA": 0.291}, {"member": "PbS", "r²SCAN+rVV10": -0.001, "r²SCAN": 0.004, "PBEsol": -0.001, "LDA": 0.0}, {"member": "PbSnS₂ (Sn and S above, Pb and S below)", "note": "Its own record lists a doubt.", "r²SCAN+rVV10": 0.263, "r²SCAN": 0.319, "PBEsol": 0.12, "LDA": 0.099}], "agreement": {"margin": 0.01, "all methods": {"on_each_member's_sign": {"agree": 2, "disagree": 0, "too_close_to_tell": 1}, "on_each_pair's_order": {"agree": 3, "disagree": 0}}, "r²SCAN against r²SCAN+rVV10": {"on_each_member's_sign": {"agree": 2, "disagree": 0, "too_close_to_tell": 1}, "on_each_pair's_order": {"agree": 3, "disagree": 0}, "mean_difference": 0.036, "mean_absolute_difference_as_percent_of_the_mean_size": 15.7, "mean_absolute_difference_in_changes_between_members_as_percent_of_their_mean_size": 12.0}, "PBEsol against r²SCAN+rVV10": {"on_each_member's_sign": {"agree": 2, "disagree": 0, "too_close_to_tell": 1}, "on_each_pair's_order": {"agree": 3, "disagree": 0}, "mean_difference": -0.0853, "mean_absolute_difference_as_percent_of_the_mean_size": 37.3, "mean_absolute_difference_in_changes_between_members_as_percent_of_their_mean_size": 33.7}, "LDA against r²SCAN+rVV10": {"on_each_member's_sign": {"agree": 2, "disagree": 0, "too_close_to_tell": 1}, "on_each_pair's_order": {"agree": 3, "disagree": 0}, "mean_difference": -0.0983, "mean_absolute_difference_as_percent_of_the_mean_size": 43.2, "mean_absolute_difference_in_changes_between_members_as_percent_of_their_mean_size": 38.9}}}, {"quantity": "the gap, in eV", "methods_and_checks": ["Plane-wave PAW DFT in VASP, for free-standing layers with static nuclei, each in its method's own structure. Any values in HSE06 or the RPA are instead single points on the r²SCAN+rVV10 structures. Each layer's type of structure is assumed, and it may never have been made in that form. The layer has two puckered planes, in a rectangular cell of 4 atoms. Its polar shift is the metals' along x (armchair), against the chalcogens that they face across the layer. The barrier is the top of the path over the polar form, with that form's lattice held. A free lattice could instead turn its polar axis by way of the form with the shift along the diagonal, which lies far lower. Polarisations, energies and gaps weren't checked against measurements. r²SCAN+rVV10's polar displacements are 21% off those measured in bulk crystals."], "members": [{"member": "PbGeS₂ (Ge and S above, Pb and S below)", "note": "In r²SCAN+rVV10 another form lies lower.", "r²SCAN+rVV10": 1.541, "r²SCAN": 1.595, "PBEsol": 1.244, "LDA": 1.214, "HSE06": 1.837}, {"member": "PbS", "r²SCAN+rVV10": 2.092, "r²SCAN": 2.115, "PBEsol": 1.535, "LDA": 1.473, "HSE06": 2.369}, {"member": "PbSnS₂ (Sn and S above, Pb and S below)", "note": "Its own record lists a doubt.", "r²SCAN+rVV10": 1.783, "r²SCAN": 1.86, "PBEsol": 1.277, "LDA": 1.246, "HSE06": 2.093}], "agreement": {"margin": 0.02, "all methods": {"on_each_member's_sign": {"agree": 3, "disagree": 0}, "on_each_pair's_order": {"agree": 3, "disagree": 0}}, "r²SCAN against r²SCAN+rVV10": {"on_each_member's_sign": {"agree": 3, "disagree": 0}, "on_each_pair's_order": {"agree": 3, "disagree": 0}, "mean_difference": 0.0513, "mean_absolute_difference_as_percent_of_the_mean_size": 2.8, "mean_absolute_difference_in_changes_between_members_as_percent_of_their_mean_size": 9.8}, "PBEsol against r²SCAN+rVV10": {"on_each_member's_sign": {"agree": 3, "disagree": 0}, "on_each_pair's_order": {"agree": 3, "disagree": 0}, "mean_difference": -0.453, "mean_absolute_difference_as_percent_of_the_mean_size": 25.1, "mean_absolute_difference_in_changes_between_members_as_percent_of_their_mean_size": 47.2}, "LDA against r²SCAN+rVV10": {"on_each_member's_sign": {"agree": 3, "disagree": 0}, "on_each_pair's_order": {"agree": 3, "disagree": 0}, "mean_difference": -0.494, "mean_absolute_difference_as_percent_of_the_mean_size": 27.4, "mean_absolute_difference_in_changes_between_members_as_percent_of_their_mean_size": 53.0}, "HSE06 against r²SCAN+rVV10": {"on_each_member's_sign": {"agree": 3, "disagree": 0}, "on_each_pair's_order": {"agree": 3, "disagree": 0}, "mean_difference": 0.294, "mean_absolute_difference_as_percent_of_the_mean_size": 16.3, "mean_absolute_difference_in_changes_between_members_as_percent_of_their_mean_size": 6.0}}}]}